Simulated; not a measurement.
{"formula": "Pt13B2", "space_group": "P-1", "property": "electric field gradients and quadrupole couplings", "method": {"name": "r²SCAN", "program": "dft", "known_error": "These runs use's own PAW data, which differ from the ground state's."}, "notes": ["The gradients are for atoms at rest. Vzz is the tensor's principal value of largest size. A coupling is the size of eQVzz/h, for the isotope's tabulated quadrupole moment Q (Stone, IAEA, INDC(NDS)-0833, 2021). A site's number counts its element's sites in the structure's order.", "Spin–orbit coupling is left out, which can move the gradients at and beside Pt. In our tests it moved some heavy elements' by next to nothing, and Bi's in Bi₂Se₃ by over half."], "caution": "Some of these results are doubtful; see the notes after them.", "values": {"sites": {"Pt1": {"Vzz_1e21_V_per_m2": -9.17, "asymmetry": 0.66, "Vzz_axis": "towards a neighbouring B"}, "Pt2": {"Vzz_1e21_V_per_m2": 2.31, "asymmetry": 0.71, "Vzz_axis": "at 77° to its shortest bond (to Pt)"}, "Pt3": {"Vzz_1e21_V_per_m2": 4.95, "asymmetry": 0.72, "Vzz_axis": "at 17° to its shortest bond (to B)"}, "Pt4": {"Vzz_1e21_V_per_m2": -4.5, "asymmetry": 0.58, "Vzz_axis": "at 65° to its shortest bond (to B)"}, "Pt5": {"Vzz_1e21_V_per_m2": 2.85, "asymmetry": 0.38, "Vzz_axis": "at 75° to its shortest bond (to B)"}, "Pt6": {"Vzz_1e21_V_per_m2": 2.15, "asymmetry": 0.53, "Vzz_axis": "at 70° to its shortest bond (to B)"}, "Pt7": {"Vzz_1e21_V_per_m2": -2.52, "asymmetry": 0.34, "Vzz_axis": "at 75° to its shortest bond (to B)"}, "B": {"Vzz_1e21_V_per_m2": -0.47, "asymmetry": 0.85, "isotope": "11B", "quadrupole_coupling_size_MHz": 0.46, "highest_NQR_line_MHz": 0.256}}}, "structure": {"cell": {"a": 5.322, "b": 6.13, "c": 7.285, "alpha": 98.58, "beta": 94.05, "gamma": 102.51}, "sites": [["Pt", "1a", 0, 0, 0], ["Pt", "2i", 0.0785, 0.387, 0.8464], ["Pt", "2i", 0.1582, 0.7664, 0.6915], ["Pt", "2i", 0.2313, 0.1557, 0.5479], ["Pt", "2i", 0.3063, 0.5478, 0.3854], ["Pt", "2i", 0.3868, 0.9184, 0.2307], ["Pt", "2i", 0.4695, 0.3115, 0.072], ["B", "2i", 0.2182, 0.2006, 0.2669]], "relaxed_in": "r²SCAN", "starting_structure": "a calculated one from the Alexandria database"}, "ground_state": {"method": "r²SCAN", "program": "dft", "energy_above_hull_meV_per_atom": 24, "magnetic_order": "none"}, "notes_on_the_results": {"notes": ["At Pt2, a coarser mesh of k-points changes the gradient by 9%.", "At Pt3, a coarser mesh of k-points changes the gradient by 6%.", "At Pt5, a coarser mesh of k-points changes the gradient by 6%.", "At Pt6, a coarser mesh of k-points changes the gradient by 10%.", "At Pt7, a coarser mesh of k-points changes the gradient by 7%.", "By Löwdin's projections in the DFT code, Pt1's d orbitals hold 8.88 electrons, and dxy + dx²−y² − (dxz + dyz)/2 − dz² is +0.19, with z along the axis of Vzz; Pt3's d orbitals hold 8.87 electrons, and dxy + dx²−y² − (dxz + dyz)/2 − dz² is +0.09, with z along the axis of Vzz; Pt4's d orbitals hold 8.88 electrons, and dxy + dx²−y² − (dxz + dyz)/2 − dz² is 0.00, with z along the axis of Vzz. These counts move charge from anions to cations, so they compare only between sites with like neighbours, and to about 0.03 electron. A positive imbalance makes Vzz more positive, but uneven p orbitals, which aren't counted, often outweigh it.", "The gradient at Pt1, Pt2, Pt3, Pt4, Pt5, Pt6 and Pt7 is what is left of large parts that cancel.", "At B, a coarser mesh of k-points may change the gradient by up to a quarter, or by 0.04 × 10²¹ V/m² where it is small.", "We haven't compared a gradient at Pt1, Pt2, Pt3, Pt4, Pt5, Pt6 and Pt7 with measurement, so the known error doesn't cover it.", "Where the asymmetry is near 1, Vzz's sign and axis say little."]}, "run_times": {"this_property": ["r²SCAN single point with electric field gradients (15 atoms, 900 k-points): 86 s on 16 vCPUs (Intel Xeon).", "r²SCAN single point with electric field gradients on a coarser k-mesh as a check (15 atoms, 420 k-points): 76 s on 16 vCPUs (Intel Xeon).", "r²SCAN single point (15 atoms, 420 k-points): 49 s on 16 vCPUs (AMD EPYC).", "Together these used 56 vCPU-minutes."]}}